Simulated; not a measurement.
{"formula": "EuRu2As2", "space_group": "I4/mmm", "property": "orbital make-up of the electronic states", "method": {"name": "r²SCAN, with Löwdin's projections of the states", "program": "our DFT code", "known_error": "In our tests on 61 crystals, our DFT code and VASP agreed within 0.05 eV on a centre and 1 point on a share nine times in ten, but another choice of orbitals often changes a share by 10 to 60% of itself, and typically moves a centre by 0.1 eV, or by 0.3 for an early metal's d and 0.7 for a metal's p."}, "notes": ["Our DFT code projects the states on free atoms' orbitals, made orthogonal by Löwdin's method, and our own script averages over energy, so counts and shares are approximate.", "A shell's centre is the mean energy of the middle 80% of its filled states, over all its element's atoms, and its marks are the means around their 10% and 90% points. Its count includes its share of the bonds, so a formally empty shell has one too.", "Energies are from the Fermi level, and states are counted down to −12 eV, or −17 for Eu 5d, As 4s and As 4p. A shell may have gaps between its marks, so its centre is a mean and needn't be a level. Weight in a distant band can pull a mark far out, and the centre too.", "Densities of states are of both spins, and are converged to about 5%, except beside narrow peaks and in dips. Those at the Fermi level are averaged over about 0.1 eV, so beside a steep edge they take in its tail.", "The rest of the states lies in shells that aren't named, such as most elements' outer s, or in no orbital, as between the atoms. Most metals' empty p shells aren't projected on, so their neighbours' counts and shares take in part of that weight.", "The d shell of Eu is wide enough to take in part of the neighbours' states, so its weight in the filled states and at the Fermi level can be too high.", "These states are calculated without spin–orbit coupling, which would split Eu 4f.", "The remaining notes are on the crystal's structure and ground state.", "r²SCAN puts Eu's filled 4f levels too high, which narrows the gap of a compound of divalent Eu or closes it, and its volume can be 5% too small.", "r²SCAN can choose the wrong magnetic order in a metal."], "structure": {"cell": {"a": 4.172, "c": 10.804}, "sites": [["Eu", "2a", 0, 0, 0], ["Ru", "4d", 0, 0.5, 0.25], ["As", "4e", 0, 0, 0.3627]], "relaxed_in": "r²SCAN", "starting_structure": "a calculated one from the Materials Project"}, "values": {"filled_shells": {"Eu 5d": {"electrons_per_atom": 1.6, "centre_eV": null, "lower_mark_eV": null, "upper_mark_eV": -0.7}, "Eu 4f": {"electrons_per_atom": 6.8, "centre_eV": -0.44, "lower_mark_eV": -0.6, "upper_mark_eV": -0.3}, "Ru 4d": {"electrons_per_atom": 7.4, "centre_eV": -2.67, "lower_mark_eV": -5.3, "upper_mark_eV": -0.9}, "As 4s": {"electrons_per_atom": 1.5, "centre_eV": -12.21, "lower_mark_eV": -12.9, "upper_mark_eV": -8.2}, "As 4p": {"electrons_per_atom": 3.3, "centre_eV": -4.62, "lower_mark_eV": -6.1, "upper_mark_eV": -2.2}}, "states_at_the_fermi_level_per_eV_per_atom": 0.45, "mean_states_per_eV_per_atom_in_ranges_from_the_fermi_level": {"−1.5 to 0 eV": 1.55, "−0.3 to 0 eV": 0.75, "0 to 0.3 eV": 0.43, "0 to 1.5 eV": 0.64}, "shares_at_the_fermi_level_percent": {"Ru 4d": 38, "Eu 4f": 22, "As 4p": 16, "Eu 5d": 13, "As 4s": 3, "the rest": 6}, "states_at_the_fermi_level_per_eV_per_atom_of_its_element": {"Eu 5d": 0.3, "Eu 4f": 0.5, "Ru 4d": 0.43, "As 4s": 0.038, "As 4p": 0.18}}, "ground_state": {"method": "r²SCAN", "program": "our DFT code", "energy_above_hull_meV_per_atom": 0, "magnetic_order": "ferromagnetic"}, "notes_on_the_results": {"notes": ["Part of Eu 5d lies far down, among the s bands, which pull its lower mark down to −11.7 eV, and can pull its centre too, which comes out at −3.97 eV, so neither is given as a value.", "Within 1.5 eV of the Fermi level the density of states, per eV and atom and averaged over about 0.1 eV, is highest (5.39) at −0.45 eV. It stays above half of that from −0.58 to −0.33 eV. Within 1.5 eV of the Fermi level it is lowest (0.42) at +0.80 eV."]}, "run_times": {"this_property": ["Our DFT code, r²SCAN single point with density of states (5 atoms, 9×9×9 k-mesh, 17×17×17 k-mesh for the density of states, spin-polarised): 22 s on 16 vCPUs (AMD EPYC)."]}}